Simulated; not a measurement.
{"formula": "Ti4Ta3Nb4", "space_group": "C2/m", "property": "electric field gradients and quadrupole couplings", "method": {"name": "r²SCAN", "program": "dft", "known_error": "In our tests on 74 crystals, none a known magnet or with a U, 83 quadrupole couplings lay typically 10% from the measured ones, but small ones can be far off, and in four salts with nearly degenerate d orbitals Fe's Mössbauer splittings were mostly 1.6 to 3 times too large."}, "notes": ["The gradients are for atoms at rest. Vzz is the tensor's principal value of largest size. A coupling is the size of eQVzz/h, for the isotope's tabulated quadrupole moment Q (Stone, IAEA, INDC(NDS)-0833, 2021). A site's number counts its element's sites in the structure's order.", "Spin–orbit coupling is left out, which can move the gradients at and beside Ta. In our tests it moved some heavy elements' by next to nothing, and Bi's in Bi₂Se₃ by over half.", "The gradients are those of the magnetic state, whose order, uneven filling of the orbitals or slight distortion can give a site a gradient or an asymmetry that the structure's symmetry forbids. Where it makes a site's atoms differ, the largest is given. An NQR line leaves out the hyperfine field of that order, which would split it."], "caution": "Some of these results are doubtful; see the notes after them.", "values": {"sites": {"Ti1": {"Vzz_1e21_V_per_m2": 0.87, "asymmetry": 0.0, "isotope": "49Ti", "quadrupole_coupling_size_MHz": 5.22, "highest_NQR_line_MHz": 1.12}, "Ti2": {"Vzz_1e21_V_per_m2": -0.97, "asymmetry": 0.74, "isotope": "49Ti", "quadrupole_coupling_size_MHz": 5.8, "highest_NQR_line_MHz": 1.17}, "Ta1": {"Vzz_1e21_V_per_m2": -2.58, "asymmetry": 0.98, "isotope": "181Ta", "quadrupole_coupling_size_MHz": 198, "highest_NQR_line_MHz": 38.0}, "Ta2": {"Vzz_1e21_V_per_m2": -6.38, "asymmetry": 0.68, "isotope": "181Ta", "quadrupole_coupling_size_MHz": 489, "highest_NQR_line_MHz": 99.6}, "Nb1": {"Vzz_1e21_V_per_m2": -2.25, "asymmetry": 0.08, "Vzz_axis": "at 82° to its shortest bond (to Ti)", "isotope": "93Nb", "quadrupole_coupling_size_MHz": 17.4, "highest_NQR_line_MHz": 2.9}, "Nb2": {"Vzz_1e21_V_per_m2": 2.59, "asymmetry": 0.62, "Vzz_axis": "along b", "isotope": "93Nb", "quadrupole_coupling_size_MHz": 20.1, "highest_NQR_line_MHz": 3.24}}}, "structure": {"cell": {"a": 29.709, "b": 4.593, "c": 2.868, "beta": 94.46}, "sites": [["Ti", "4i", 0.0914, 0, 0.7009], ["Ti", "4i", 0.2739, 0, 0.2077], ["Ta", "2a", 0, 0, 0], ["Ta", "4i", 0.3633, 0, 0.8731], ["Nb", "4i", 0.1821, 0, 0.4493], ["Nb", "4i", 0.4544, 0, 0.6396]], "relaxed_in": "r²SCAN", "starting_structure": "a calculated one from the Alexandria database"}, "ground_state": {"method": "r²SCAN", "program": "dft", "energy_above_hull_meV_per_atom": 43, "magnetic_order": "antiferromagnetic"}, "notes_on_the_results": {"notes": ["By Löwdin's projections, Nb1's d orbitals hold 4.59 electrons, and dxy + dx²−y² − (dxz + dyz)/2 − dz² is +0.07, with z along the axis of Vzz; Nb2's d orbitals hold 4.49 electrons, and dxy + dx²−y² − (dxz + dyz)/2 − dz² is −0.04, with z along the axis of Vzz. These counts move charge from anions to cations, so they compare only between sites with like neighbours, and to about 0.03 electron. A positive imbalance makes Vzz more positive, but uneven p orbitals, which aren't counted, often outweigh it.", "At Ti1, Ti2, Ta1 and Ta2, a coarser mesh of k-points may change the gradient by up to a quarter, or by 0.04 × 10²¹ V/m² where it is small.", "Where the asymmetry is near 1, Vzz's sign and axis say little.", "The remaining notes are on the crystal's structure and ground state.", "DFT often gives a metal weak moments that the real one lacks, so this one's may not be real."]}, "run_times": {"this_property": ["r²SCAN single point with electric field gradients, 2 runs (22 atoms, spin-polarised): 3.0 min (288 k-points) and 5.1 min (540 k-points) on 16 vCPUs (AMD EPYC).", "r²SCAN single point (22 atoms, 288 k-points, spin-polarised): 2.9 min on 16 vCPUs (AMD EPYC).", "Together these used 2.9 vCPU-hours."]}}